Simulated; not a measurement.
{"formula": "MgSe", "space_group": "R3m", "property": "lattice thermal conductivity", "of": {"temperature_K": 600}, "method": {"name": "the phonons' Boltzmann equation with three-phonon, four-phonon and isotope scattering, and wave-like tunnelling between branches, on forces from r²SCAN+rVV10", "program": "The DFT code, phono3py 4.13 and FourPhonon 1.3, with our own scripts for the force constants", "known_error": "In our tests near 300 K, some in PBEsol, crystals that were too anharmonic for this method or had imaginary modes came out at 0.3 to 4 times the measured value."}, "notes": ["An element's sites are numbered in the order in which the structure lists them.", "Wavevectors q are in the reciprocal axes of the conventional cell.", "The remaining notes are on the crystal's structure and ground state.", "The gap in r²SCAN+rVV10 is typically 20 to 30% too narrow, by our tests."], "caution": "Some of these results are doubtful; see the notes after them.", "structure": {"cell": {"a": 4.202, "c": 30.66}, "sites": [["Mg", "3a", 0, 0, 0], ["Mg", "3a", 0, 0, 0.2218], ["Mg", "3a", 0, 0, 0.4443], ["Se", "3a", 0, 0, 0.0838], ["Se", "3a", 0, 0, 0.3058], ["Se", "3a", 0, 0, 0.5281]], "relaxed_in": "r²SCAN+rVV10", "starting_structure": "a calculated one from the Alexandria database"}, "values": {"conductivity_W_per_m_K": null}, "ground_state": {"method": "r²SCAN+rVV10", "program": "dft", "energy_above_hull_meV_per_atom": 20, "magnetic_order": "none"}, "notes_on_the_results": {"notes": ["The conductivity isn't settled, since in displacements as large as thermal motion's at 600 K the cubic forces are 30.8% of the harmonic ones, and we trust force constants of the lattice at rest only up to 30%. Its phonons' widths are on average 2.1% of their frequencies. The fitted force constants give no imaginary phonon.", "The solution itself came to 8.53 W/(m K), as a mean over directions. That and the figures below may be far off, and count as no values. In our tests, crystals that were too anharmonic mostly came out at 0.4 to 0.9 times their measured conductivities, but CuI at 4 times. The force constants were fitted to the forces in 186 randomly displaced supercells, with Born charges found by perturbation theory with r²SCAN.", "By direction, the solution came to 8.61 W/(m K) in the plane of a and b, and 8.37 along c.", "The heat capacity is 1.56 MJ/(m³ K). In displacements as large as classical thermal motion's, the cubic forces are 31% of the harmonic ones. The strongest bonds set that figure, which says little of a loosely held atom. Over all the modes, most of which carry little heat, the phonons' widths are on average 2.1% of their frequencies, and would be 0.8% without four-phonon scattering. Four-phonon collisions make 30% of the scattering of those that carry the heat.", "Half of the heat is carried by phonons below 58 cm⁻¹, and nine tenths below 107, in a spectrum that reaches 345 and whose widest gap runs from 171 to 266. Half is carried by free paths of over 34 nm, in modes that hold 3.1% of the heat capacity. Half is carried by phonons that are faster than 2.3 km/s, and half by those that live longer than 13 ps. These medians follow whichever modes still carry the heat, so more scattering can raise them.", "By frequency, in steps of 20 cm⁻¹ from zero, the shares of the heat are 11, 23, 18, 20, 15, 6 and 4%, with 4% above 140. By branch, counted from the lowest at each wavevector, the first 6 carry 16, 21, 24, 8, 8 and 7%, and the other 12 together 17%.", "These are the 8 modes with the largest shares of the heat on this mesh of 2,025 wavevectors, each with its number of equivalent wavevectors, its frequency, speed and lifetime, and their joint share: branch 3 at q = (1/15, 0, 0), ×6, 29 cm⁻¹, 4.8 km/s, 98 ps, 4.4%; branch 3 at q = (0, 0, 1/3), ×2, 18 cm⁻¹, 5.1 km/s, 310 ps, 2.8%; branch 3 at q = (1/15, 0, 1/3), ×6, 34 cm⁻¹, 4.8 km/s, 61 ps, 2.2%; branch 3 at q = (0, 1/15, 1/3), ×6, 32 cm⁻¹, 4.5 km/s, 68 ps, 2.2%; branch 2 at q = (1/15, 0, 0), ×6, 14 cm⁻¹, 2.2 km/s, 180 ps, 1.7%; branch 2 at q = (1/15, 0, 1/3), ×6, 16 cm⁻¹, 2.6 km/s, 120 ps, 1.3%; branch 2 at q = (0, 1/15, 1/3), ×6, 17 cm⁻¹, 2.3 km/s, 140 ps, 1.3%; branch 1 at q = (1/15, 0, 0), ×6, 14 cm⁻¹, 2.2 km/s, 110 ps, 1.1%. The modes nearest Γ also stand for the longer waves that the mesh misses, so their shares, and those of the lowest frequencies, depend on the mesh. The four-phonon rates are sampled at random, so the lifetime and share of a mode that is scattered mostly that way can be far off.", "It would be 51% higher without four-phonon scattering, 3% higher with one isotope of each element, and 2% lower by relaxation times, which treat every collision as resisting the flow. Tunnelling between modes gives 2% of it, or 0.13 W/(m K), which is left out of the shares of the heat above. Our own correction for the longest sound waves, which phono3py's mesh samples poorly, gives 8% of the conductivity. In grains of 100 nm, whose walls scatter every phonon, it is 5.46 W/(m K), or 64% as much. Of the heat in those grains, tunnelling aside, half is carried below 72 cm⁻¹ and nine tenths below 122, and the lowest three branches carry 48%. With the bulk crystal's tunnelling, the conductivity within such a grain is 5.60 W/(m K) along a, 5.60 along b and 5.18 along c.", "By the fitted force constants, the lowest optical mode at Γ is 51 cm⁻¹, moving the atoms mostly perpendicular to c, with 77% of its kinetic energy on Se (51% on Se2 and 15% on Se1) and 23% on Mg (15% on Mg1); and the lowest mode of the waves that double the cell, at q = (0, 0, 3/2), is 32 cm⁻¹, moving the atoms mostly perpendicular to c, with 77% of its kinetic energy on Se (45% on Se1 and 28% on Se2) and 23% on Mg (13% on Mg3). Under 40 cm⁻¹ the fit can be off by tens of cm⁻¹, and can hide a weak instability.", "A separate calculation of its harmonic spectrum, by frozen waves, found no imaginary mode at its own wavevectors.", "The remaining notes are on the crystal's structure and ground state.", "The crystal lies 20 meV per atom above another structure of this formula, a measured one (COD 9008673) in space group Fm-3m."]}, "run_times": {"this_property": ["Drawing of randomly displaced supercells: 1 s on 4 vCPUs (AMD EPYC).", "r²SCAN+rVV10 single point, 94 runs: from 7 s (30 atoms, 8 k-points) to 33 s (30 atoms, 36 k-points) on 16 vCPUs (AMD EPYC), summing to 19 min.", "r²SCAN+rVV10 single point, 96 runs: from 17 s (24 atoms, 2×2×2 k-mesh) to 31 s (24 atoms, 12 k-points) on 4 vCPUs (AMD EPYC), summing to 36 min.", "r²SCAN DFPT permittivity and Born charges with their ground state (6 atoms, 100 k-points, further k-points of its own for the field's response): 33 s on 4 vCPUs (AMD EPYC).", "phono3py and FourPhonon, phonon Boltzmann transport with three-phonon scattering and randomly sampled four-phonon processes, after a fit of force constants to given forces (6 atoms, 2,025 three-phonon q-points): 3.2 min on 16 vCPUs (Intel Xeon).", "Together these used 8.3 vCPU-hours."]}}